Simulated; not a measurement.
{"formula": "Pd2Ge", "space_group": "P-62m", "property": "dilute substitutional solute", "of": {"solute": "Au"}, "method": {"name": "r²SCAN supercell, relaxed in a fixed cell and corrected for its strain", "program": "dft", "known_error": "In pure non-magnetic metals, plain r²SCAN missed 22 measured heats of solution by 0.13 eV on average and up to 0.5, 32 changes of volume by 0.6 Å³ and up to 3.8, with transition metals' the worst, and 18 bindings with a vacancy by 0.07 eV and up to 0.2, and all three heats at saturation were 0.3 to 0.7 eV too high; no compound was checked."}, "notes": ["One atom of Au took the place of one of Pd or Ge in a supercell of 54 atoms that repeats every 9.7 Å, and the atoms were relaxed in the fixed cell. Each of four unlike sites was calculated.", "An element's sites are numbered in the order in which the structure lists them."], "caution": "The crystal's structure or ground state is in some doubt; see the notes after the results.", "values": {"replaces": "Pd", "site": ["Pd", "3f", 0.3931, 0, 0], "heat_of_solution_from_its_element_eV": 0.08, "chemical_potential_of_the_replaced_atom_for_that_heat_from_its_element_eV": -0.73, "heat_of_solution_at_saturation_eV": 0.08, "change_of_volume_Å3_per_solute_atom": 3.3}, "structure": {"cell": {"a": 6.671, "c": 3.514}, "sites": [["Pd", "3f", 0.3931, 0, 0], ["Pd", "3g", 0.733, 0, 0.5], ["Ge", "1a", 0, 0, 0], ["Ge", "2d", "1/3", "2/3", 0.5]], "relaxed_in": "r²SCAN", "starting_structure": "a calculated one from the Materials Project"}, "ground_state": {"method": "r²SCAN", "program": "dft", "energy_above_hull_meV_per_atom": 0, "magnetic_order": "none"}, "notes_on_the_results": {"notes": ["Its heat of solution on Pd1 is 0.08 eV, counted from fcc Au (space group Fm-3m). That is for the growth of the host that favours the solute most, with a chemical potential, counted from the element at 0 K, of −0.73 eV for Pd, in equilibrium with solid PdGe from the Materials Project. The heat would be 0.32 eV on Pd2, 0.39 eV on Ge2 and 1.40 eV on Ge1, in the growth that favours each. So those differences needn't be site preferences. The Au prefers the site of Pd1 to that of Ge2 by 1.35 eV where the host is grown poorest in Pd, and the site of Ge2 to that of Pd1 by 0.22 eV where it is poorest in Ge. None of the compounds of Au that were calculated would form first in that growth, so the heat at saturation is the same. The higher the heat at saturation, the less dissolves.", "With the Au on Pd1, relaxing moves the nearest atoms: 5 Ge by 0.09 Å outwards; 6 Pd by 0.02 Å inwards on average. The Au stays on the site, and as nearest neighbours has 5 Ge at 2.71 to 2.79 Å and 6 Pd at 2.83 to 2.90 Å. By the cell's stress and the host's bulk modulus, each atom of Au would swell the crystal by 3.3 Å³, or 22% of a mean atom's volume. This state has no moments, and no run started with one on the solute.", "On Pd2 the Au would change the volume by +3.7 Å³, and has 4 Ge at 2.54 to 2.60 Å and 6 Pd at 2.84 to 2.92 Å. On Ge2 it would change the volume by +7.2 Å³, and has 9 Pd at 2.66 to 2.87 Å and 1 Ge at 2.85 Å. On Ge1 it would change the volume by +8.6 Å³, and has 9 Pd at 2.65 to 2.75 Å.", "No site between the atoms was calculated. Each cell was relaxed again after the Au had been pushed 0.3 Å off its place, so that no symmetry could hold it. That gained no more than 0.02 eV. A lower form may still have been missed. Zero-point motion and the entropy of vibrations are left out.", "The remaining notes are on the crystal's structure and ground state.", "Learned potentials relaxed some other structures of this formula and put them higher, and DFT didn't calculate them, so one may still be lower."]}, "run_times": {"this_property": ["Choice of a supercell: 2 s on 16 vCPUs (AMD EPYC).", "r²SCAN single point (9 atoms, 1,050 k-points): 47 s on 16 vCPUs (AMD EPYC).", "r²SCAN single point, 10 runs: from 36 s (9 atoms, 1,050 k-points) to 3.1 min (54 atoms, 175 k-points) on 16 vCPUs (AMD EPYC), summing to 17 min.", "r²SCAN relaxation in a fixed cell, 12 runs (54 atoms, 3×3×3 k-mesh): from 32 s (4 steps) to 1.9 min (7 steps) on 16 vCPUs (AMD EPYC), summing to 15 min.", "Together these used 8.8 vCPU-hours.", "Its runs, timed or not, include those on the perfect crystal, but not any shared ones behind its elements' energies and its competing phases."]}}